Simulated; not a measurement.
{"formula": "PbMnIn2I6", "space_group": "R3", "property": "effective masses", "method": {"name": "r²SCAN+U+rVV10 without spin–orbit coupling or phonons, as the bare bands' conductivity masses, averaged over each edge's carriers at 300 K", "program": "The DFT code and BoltzTraP2 26.3.1"}, "notes": ["A carrier's mass is the harmonic mean over directions.", "The distance to the next band is the least at one k-point, among the states within 0.1 eV of the edge.", "The masses are averaged over magnetic domains.", "Spin–orbit coupling on its heavy atoms can change the masses markedly.", "The moments are held in their order, which a real crystal may have lost at 300 K. Another order, even of nearly the same energy, can halve or double a heavy mass.", "These masses can depend strongly on the U, and with the same U two codes differed by a quarter in one of our tests. Real carriers in such a crystal may hop as small polarons, which are left out.", "The remaining notes are on the crystal's structure and ground state.", "In our tests on five chlorides and bromides, the gap in r²SCAN with a U was up to 1.5 eV too narrow.", "With spin–orbit coupling a gap in r²SCAN+U+rVV10 is usually too narrow, so it needn't be nearer the real one than the gap without.", "r²SCAN+U+rVV10 can choose the wrong magnetic order, or give one to a crystal that really has none."], "caution": "Some of these results are doubtful; see the notes after them.", "structure": {"cell": {"a": 8.304, "c": 20.404}, "sites": [["Pb", "3a", 0, 0, 0], ["Mn", "3a", 0, 0, 0.4983], ["In", "3a", 0, 0, 0.2869], ["In", "3a", 0, 0, 0.7919], ["I", "9b", 0.0129, 0.4108, 0.2407], ["I", "9b", 0.0803, 0.719, 0.0789]], "relaxed_in": "r²SCAN+U+rVV10 (U = 1.7 eV on Mn)", "starting_structure": "a calculated one from the Alexandria database"}, "values": {"electron_mass_mₑ": 0.81, "electron_masses_by_direction_mₑ": {"in the ab plane": 0.94, "along c": 0.64}, "electron_density_of_states_mass_mₑ": 1.4, "effective_density_of_conduction_states_at_300_K_per_cm3": 4e+19, "distance_to_the_next_conduction_band_of_its_spin_eV": 0.31, "hole_mass_mₑ": 4.1, "hole_masses_by_direction_mₑ": {"in the ab plane": 4.3, "along c": 3.6}, "hole_density_of_states_mass_mₑ": 6.0, "effective_density_of_valence_states_at_300_K_per_cm3": 3.7e+20, "distance_to_the_next_valence_band_of_its_spin_eV": 0.01}, "ground_state": {"method": "r²SCAN+U+rVV10", "program": "dft", "energy_above_hull_meV_per_atom": 75, "magnetic_order": "antiferromagnetic"}, "notes_on_the_results": {"notes": ["The magnetic cell is twice as large as the crystal's primitive cell. That folds the bands, so the next band can be the same one, brought from another wavevector.", "The remaining notes are on the crystal's structure and ground state.", "The ground state's band edges weren't searched for again with spin–orbit coupling, so its gap with that may be too wide."], "on_the_method": {"known_error": "We have no test on magnets or on bands as narrow as its holes', whose masses depend strongly on the functional and the U, and whose real carriers often hop as small polarons."}}, "run_times": {"this_property": ["r²SCAN+U+rVV10 single point with band energies, 6 runs (20 atoms, 64 k-points, spin-polarised): from 2.2 min (bands at 1 k-point) to 17 min (bands at 320 k-points) on 16 vCPUs, summing to 65 min.", "BoltzTraP2, band interpolation and Boltzmann transport (20 atoms, 14 bands, 521 irreducible k-points): 8 s on 4 vCPUs (AMD EPYC).", "Together these used 17 vCPU-hours."]}}